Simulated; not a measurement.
{"formula": "SrRh2", "space_group": "Fd-3m", "property": "phonon-limited electrical resistivity", "method": {"name": "An attempt at harmonic phonons and their coupling to each spin's electrons by linear response in PBEsol, without spin–orbit coupling", "program": "dft", "known_error": "It leaves out magnons and disorder of the spins, and in our tests it gave 0.24 to 0.79 times the measured resistivities of seven magnets that are ordered at 300 K, and Fe's current a polarisation of 21%, against 77% measured in a film (arXiv:2412.20531)."}, "notes": ["It's in PBEsol since we don't run r²SCAN's linear response on magnets."], "caution": "The crystal's structure or ground state is in some doubt; see the notes after the results.", "structure": {"origin_choice": 2, "cell": {"a": 7.694}, "sites": [["Sr", "8a", 0.125, 0.125, 0.125], ["Rh", "16d", 0.5, 0.5, 0.5]], "relaxed_in": "r²SCAN", "starting_structure": "a measured one from the Crystallography Open Database"}, "values": {"resistivity_300K_microohm_cm": null}, "ground_state": {"method": "r²SCAN", "program": "dft", "energy_above_hull_meV_per_atom": 0, "magnetic_order": "ferromagnetic"}, "notes_on_the_results": {"notes": ["No value is given. PBEsol loses its moments, so the response would be of another state than the ground state's. Either state may be the real one.", "The remaining notes are on the crystal's structure and ground state.", "DFT often gives a metal weak moments that the real one lacks, so this one's may not be real."]}, "run_times": {"this_property": ["PBEsol single point, 3 runs (6 atoms): from 4 s (9×9×9 k-mesh) to 8 s (9×9×9 k-mesh, spin-polarised) on 4 vCPUs (AMD EPYC), summing to 19 s.", "PBEsol relaxation (6 atoms, 7×7×7 k-mesh, 4 steps): 7 s on 4 vCPUs (AMD EPYC).", "Together these used 1.7 vCPU-minutes."]}}